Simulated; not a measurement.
{"series": "Loss of CF3 from Ge(CF3)Z3 as a radical, in the gas", "what_changes": "the ligand Z, which stays", "about": "These values are gathered from the members' own records, and the series may have further members that aren't given here. A pair of members is compared in the methods that have both. The methods disagree on it if two put it in opposite orders, each by more than any stated margin, and it's otherwise too close to tell if one is within that margin. Signs are counted likewise. A percentage is null where the mean size is within the margin. Agreement between methods doesn't show that they're right.", "quantities": [{"quantity": "the reaction's enthalpy at 298 K, in kJ/mol", "methods_and_checks": ["Single points, in Gaussian bases, on PBE0-D3(BJ) structures, with shared vibrational and spin–orbit terms. CCSD(T) is in a triple-zeta basis, with MP2's correction to quadruple zeta. A member may never have been made. The check that follows covers only the members that are marked as within it. On 36 measured main-group bond enthalpies (nearly all to H, halogens or alkyls, and none of them to Ga or In), ωB97M-V is off by a mean of 10 kJ/mol (3.1%), and passes the marks that were set beforehand."], "members": [{"member": "GeH3(CF3) (Z = H)", "note": "It's within the check.", "ωB97M-V": 321.3, "PBE0-D3(BJ)": 302.7, "r²SCAN-D4": 294.2, "ωB97M(2)": 324.0, "CCSD(T)": 321.0}, {"member": "GeMe3(CF3) (Z = Me)", "note": "It's within the check.", "ωB97M-V": 348.9, "PBE0-D3(BJ)": 326.1, "r²SCAN-D4": 318.6, "ωB97M(2)": 350.8, "CCSD(T)": 348.9}, {"member": "Ge(CF3)4 (Z = CF3, trifluoromethyl)", "note": "It's within the check.", "ωB97M-V": 306.5, "PBE0-D3(BJ)": 286.4, "r²SCAN-D4": 278.7, "ωB97M(2)": 310.8, "CCSD(T)": 310.0}, {"member": "Ge(CF3)Cl3 (Z = Cl)", "note": "It's within the check.", "ωB97M-V": 284.7, "PBE0-D3(BJ)": 264.4, "r²SCAN-D4": 256.3, "ωB97M(2)": 291.5, "CCSD(T)": 291.5}], "agreement": {"margin": 4.0, "all methods": {"on_each_member's_sign": {"agree": 4, "disagree": 0}, "on_each_pair's_order": {"agree": 6, "disagree": 0}}, "PBE0-D3(BJ) against ωB97M-V": {"on_each_member's_sign": {"agree": 4, "disagree": 0}, "on_each_pair's_order": {"agree": 6, "disagree": 0}, "mean_difference": -20.5, "mean_absolute_difference_as_percent_of_the_mean_size": 6.5, "mean_absolute_difference_in_changes_between_members_as_percent_of_their_mean_size": 6.2}, "r²SCAN-D4 against ωB97M-V": {"on_each_member's_sign": {"agree": 4, "disagree": 0}, "on_each_pair's_order": {"agree": 6, "disagree": 0}, "mean_difference": -28.4, "mean_absolute_difference_as_percent_of_the_mean_size": 9.0, "mean_absolute_difference_in_changes_between_members_as_percent_of_their_mean_size": 4.9}, "ωB97M(2) against ωB97M-V": {"on_each_member's_sign": {"agree": 4, "disagree": 0}, "on_each_pair's_order": {"agree": 6, "disagree": 0}, "mean_difference": 3.93, "mean_absolute_difference_as_percent_of_the_mean_size": 1.2, "mean_absolute_difference_in_changes_between_members_as_percent_of_their_mean_size": 7.9}, "CCSD(T) against ωB97M-V": {"on_each_member's_sign": {"agree": 4, "disagree": 0}, "on_each_pair's_order": {"agree": 6, "disagree": 0}, "mean_difference": 2.5, "mean_absolute_difference_as_percent_of_the_mean_size": 0.8, "mean_absolute_difference_in_changes_between_members_as_percent_of_their_mean_size": 12.0}}}, {"quantity": "the length of the bond that breaks, in Å", "methods_and_checks": ["Relaxed in PBE0-D3(BJ), in the DFT code. On 33 measured gas-phase bond lengths, PBE0-D3(BJ) is off by a mean of 0.009 Å (0.5%), and passes the marks that were set beforehand."], "members": [{"member": "GeH3(CF3) (Z = H)", "PBE0-D3(BJ)": 2.0}, {"member": "GeMe3(CF3) (Z = Me)", "PBE0-D3(BJ)": 2.009}, {"member": "Ge(CF3)4 (Z = CF3, trifluoromethyl)", "PBE0-D3(BJ)": 2.005}, {"member": "Ge(CF3)Cl3 (Z = Cl)", "PBE0-D3(BJ)": 2.008}]}]}